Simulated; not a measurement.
{"formula": "CsPbAsBr6", "space_group": "P312", "property": "band gap", "method": {"name": "HSE06, without phonons or spin–orbit coupling, but for the values that name the coupling", "program": "dft", "known_error": "In our tests on ten halides of Tl or Pb, HSE06 without spin–orbit coupling missed the measured gap by 0.3 eV on average, either way."}, "notes": ["HSE06's band edges were sought on its k-mesh, at points where the ground state's bands lie at or near their edges, and where its own levels pointed to a narrower gap. So a place that symmetry doesn't fix is usually taken from those bands, and is only rough.", "The change that spin–orbit coupling makes to the gap is from HSE06 made self-consistent with it.", "In our tests on five halides of Tl or Pb, HSE06's gap with the coupling was 0.4 to 1.0 eV narrower than the measured one.", "Coordinates of k are in the reciprocal axes of the conventional cell."], "structure": {"cell": {"a": 7.371, "c": 7.761}, "sites": [["Cs", "1a", 0, 0, 0], ["Pb", "1d", "1/3", "2/3", 0.5], ["As", "1f", "2/3", "1/3", 0.5], ["Br", "6l", 0.3856, 0.0368, 0.7059]], "relaxed_in": "r²SCAN+rVV10", "starting_structure": "a guess, made by putting other elements into a known structure and scaling its cell"}, "values": {"band_gap_eV": 3.6, "gap_type": "indirect", "valence_top_at": "near k = (0.17, 0.17, 0.43)", "conduction_bottom_at": "A", "least_direct_gap_eV": 3.64, "least_direct_gap_at": "A", "band_gap_with_spin_orbit_eV": 3.34, "least_direct_gap_with_spin_orbit_eV": 3.41}, "ground_state": {"method": "r²SCAN+rVV10", "program": "dft", "energy_above_hull_meV_per_atom": 99, "band_gap_eV": 3.07, "band_gap_with_spin_orbit_eV": 2.82, "magnetic_order": "none"}, "notes_on_the_results": {"notes": ["At their nearest, the two edges' k-points lie 0.30 Å⁻¹ apart."]}, "run_times": {"this_property": ["HSE06 single point with band energies, 2 runs (9 atoms): 23 s (12 k-points, bands at 2 k-points) and 27 s (3×3×3 k-mesh, bands at 4 k-points) on 16 vCPUs (Intel Xeon).", "HSE06+SOC single point with band energies (9 atoms, 12 k-points, bands at 2 k-points): 3.3 min on 16 vCPUs (Intel Xeon).", "Together these used 66 vCPU-minutes."]}}